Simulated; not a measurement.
{"formula": "Ta4InGeC2", "space_group": "P-6m2", "property": "plasma frequency and Fermi velocity", "method": {"name": "r²SCAN", "program": "The DFT code and BoltzTraP2 26.3.1", "known_error": "In our tests on 28 metals, its plasma frequencies missed the measured ones by 13% in the median and were mostly too high, most of all in the magnets Fe and FeSn, at 1.7 and 2.6 times the measured."}, "notes": ["BoltzTraP2 interpolated the bands from 132 irreducible k-points. The sums over the Fermi surface are at 300 K, without spin–orbit coupling. The plasma frequency is Drude's, unscreened. All electrons are taken to have one mean free path λ, which isn't calculated. Correlations that make electrons heavier are left out."], "structure": {"cell": {"a": 3.202, "c": 13.373}, "sites": [["Ta", "2g", 0, 0, 0.3539], ["Ta", "2h", "1/3", "2/3", 0.1779], ["In", "1a", 0, 0, 0], ["Ge", "1d", "1/3", "2/3", 0.5], ["C", "2i", "2/3", "1/3", 0.2649]], "relaxed_in": "r²SCAN", "starting_structure": "a calculated one from the Open Quantum Materials Database"}, "values": {"plasma_frequency_eV": 4.22, "rms_fermi_velocity_1e5_m_per_s": 5.4, "resistivity_times_mean_free_path_1e-16_ohm_m2": 16.0, "lowest_plasma_frequency_eV": 2.6, "highest_plasma_frequency_eV": 4.83, "resistivity_times_mean_free_path_along_best_axis_1e-16_ohm_m2": 12.3, "resistivity_times_mean_free_path_along_worst_axis_1e-16_ohm_m2": 39.5}, "ground_state": {"method": "r²SCAN", "program": "dft", "energy_above_hull_meV_per_atom": 46, "magnetic_order": "none"}, "notes_on_the_results": {"notes": ["The plasma frequency is 4.83 eV in the ab plane and 2.60 along c, with a root mean square of 4.22. On their own k-mesh, these sums have 0.35 states per eV and atom at the Fermi level.", "The resistivity times λ is 12.3 × 10⁻¹⁶ Ω m² in the ab plane and 39.5 along c, with a harmonic mean of 16.0."]}, "run_times": {"this_property": ["r²SCAN single point with band energies, 2 runs (8 atoms, 432 k-points): 14 s (bands at 81 k-points) and 18 s (bands at 132 k-points) on 4 vCPUs (AMD EPYC).", "r²SCAN single point with band energies (8 atoms, 432 k-points, bands at 320 k-points): 26 s on 16 vCPUs (Intel Xeon).", "BoltzTraP2, band interpolation and Boltzmann transport, 2 runs (8 atoms, 5 bands): 7 s (81 irreducible k-points) and 8 s (132 irreducible k-points) on 4 vCPUs (AMD EPYC).", "Together these used 10 vCPU-minutes."]}}